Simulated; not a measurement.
{"material": "Fm-3m InTe(111) on P-42₁c Pd₄S(001)", "family": "joints between two conductors", "design": {"substrate": "Pd4S", "film": "InTe", "fit": 1}, "method": "One abrupt interface between two stoichiometric slabs in vacuum, at 0 K, with the film strained to the substrate. Indices are on the axes of each space group's standard setting. Each crystal was relaxed beforehand in r²SCAN+rVV10 in VASP. The learned potential PET-MAD ranked its faces and endings, and with D3 chose the arrangement, and but for magnetic metals and some other magnets set the film's thinning and inner displacements and each slab's far face, which DFT holds as they are. r²SCAN+rVV10 in our DFT code (PAW, 480 eV, dipole correction) relaxed up to 6 Å on each side of the interface, and the same atoms of each slab alone, for up to three pairs of endings. The values are those of the pair with the highest work of separation less the cost of its two cuts, which is the potential's less what the bare slabs gain in DFT.", "check_against_measurements": {"summary": "The works were compared with published values for 30 pairs. The 6 pairs of solid elements, whose values rest on estimated surface energies, were 0.27 J/m² off (root mean square), but the 24 of a metal on a carbide, nitride or boride, mostly measured as liquid drops and then raised by 28% (the median by which the solid metals' calculated surface energies exceed their liquids' measured surface tensions), were 1.3 J/m² too high on average, and their differences hardly beat predicting none (1.15 against 1.26 J/m²). The work functions of 41 faces, nearly all of elements, were 0.31 eV off, and 0.11 eV too low on average. Works between other compounds, and the distance, are unchecked. About a fifth of the library was added after this comparison: most of its magnets, ordered alloys and semimetals, every crystal of over 24 atoms, and those with Pr, Nd or a noble gas.", "properties": {"work of separation": {"bar": "missed, with an error in a change of 1.18 J/m², against a bar of 0.45 and 1.44 for predicting no change", "least_change_taken_as_resolved": "1.45 J/m²"}, "contact potential": {"bar": "missed, with an error in a change of 0.41 eV, against a bar of 0.30 and 0.82 for predicting no change", "least_change_taken_as_resolved": "0.45 eV"}}}, "warnings": ["Nothing tests how far the two crystals would react in time, or whether this interface could be grown. Other faces, endings or oxygen contents can give very different values."], "caution": "Some of these results are doubtful; see the notes after them.", "substrate": {"formula": "Pd4S", "space_group": "P-42_1c", "lattice_lengths_A": [5.136, 5.136, 5.599], "face": "(001)", "cells_in_the_ending": 1, "outer_planes_before_relaxing": "Pd₂, Pd₂ at 1.0 Å, S at 1.9 Å, Pd₂ at 2.8 Å", "on_the_relaxed_bare_face": "each element's outermost atom lies at a depth of 0.0 Å for Pd and 1.6 Å for S", "bare_work_function_eV": 4.75}, "film": {"formula": "InTe", "space_group": "Fm-3m", "lattice_lengths_A": [6.197, 6.197, 6.197], "face": "(111)", "cells_in_the_ending": 1, "outer_planes_before_relaxing": "In, Te at 1.8 Å", "on_the_relaxed_bare_face": "each element's outermost atom lies at a depth of 0.0 Å for In and 1.9 Å for Te", "note": "The lattice lengths are the unstrained crystal's, and the bare levels the strained film's.", "bare_work_function_eV": 4.12}, "fit": "5 cells of InTe(111) on 3 of Pd₄S(001), with [1-21] along [110], in 79.1 Å² and 115 atoms; the film is strained by −0.6% and −4.3% in the plane and +2.9% along its normal", "values": {"work_of_separation_J_per_m2": 2.62, "shortest_distance_across_A": 2.59, "contact_potential_eV": -0.63}, "standard_errors": {}, "definitions": {"work_of_separation_J_per_m2": "The energy to part the interface into two relaxed slabs, with the film still strained.", "shortest_distance_across_A": "The shortest distance between an atom of the substrate and one of the film.", "contact_potential_eV": "The film's work function less the substrate's, on the bare faces that join."}, "search": ["the learned potential PET-MAD, with D3's dispersion, relaxed 48 placings of 6 pairs of endings, and has a work of separation of 2.61 J/m² for this one", "Pd₄S ends, before relaxing and in one cell of its face, in Pd₂, Pd₂ at 1.0 Å, S at 1.9 Å, Pd₂ at 2.8 Å", "InTe ends, before relaxing and in one cell of its face, in In, Te at 1.8 Å"], "other_endings": ["in the same DFT with Pd₄S ending in Pd₂, S at 0.9 Å, Pd₂ at 1.8 Å, Pd₂ at 2.8 Å, which ranks 0.57 J/m² behind: contact potential −0.84 eV and work of separation 2.20 J/m², with a bare work function of 4.96 eV for Pd₄S and In–Pd nearest across (its joined cell's furthest atom, of In, moved 1.17 Å)", "in the same DFT with InTe ending in Te, In at 1.8 Å, which ranks 0.69 J/m² behind: contact potential +0.23 eV and work of separation 1.95 J/m², with a bare work function of 4.98 eV for InTe and Te–Pd nearest across (its joined cell's furthest atom, of Pd, moved 0.84 Å)"], "bonding": "shortest distance across 2.59 Å (In–Pd, the film's atom first); contacts within 1.17 times their covalent radii and 0.7 Å of both atoms' shortest: In–Pd 30.3 per nm² at 2.59–3.13 Å, Te–Pd 3.8 per nm² at 2.82–3.07 Å", "structure": {"cell_A": [[5.136, 5.136, 0.0], [-10.271, 5.136, 0.0], [0.0, 0.0, 40.32]], "symbols": "S Pd Pd Pd Pd S Pd Pd Pd Pd S Pd Pd Pd Pd S Pd Pd Pd Pd S Pd Pd Pd Pd S Pd Pd Pd Pd S Pd Pd Pd Pd S Pd Pd Pd Pd S Pd Pd Pd Pd S Pd Pd Pd Pd S Pd Pd Pd Pd S Pd Pd Pd Pd S Pd Pd Pd Pd S Pd Pd Pd Pd S Pd Pd Pd Pd Te In Te In Te In Te In Te In Te In Te In Te In Te In Te In Te In Te In Te In Te In Te In Te In Te In Te In Te In Te In", "substrate_atoms": 75, "positions_from_the_learned_potential_A": [[-2.55, 7.7, 6.65], [-1.41, 5.89, 7.48], [-3.71, 9.51, 7.47], [-3.98, 6.9, 8.31], [-6.27, 3.36, 8.31], [-5.13, 5.14, 9.35], [-3.3, 9.04, 10.18], [-1.84, 6.36, 10.19], [-5.88, 3.77, 11.2], [-4.39, 6.5, 11.2], [-2.57, 7.7, 12.07], [-1.38, 5.89, 12.95], [-3.76, 9.51, 12.95], [-3.94, 6.95, 13.99], [-6.33, 3.33, 13.99], [-5.14, 5.14, 14.85], [-3.32, 9.11, 15.76], [-1.85, 6.36, 15.9], [-5.86, 3.85, 16.98], [-4.45, 6.57, 16.72], [-2.66, 7.85, 17.62], [-1.23, 6.55, 18.94], [-8.96, 4.5, 18.78], [-4.18, 6.86, 19.47], [-5.42, 4.15, 19.88], [-7.69, 7.7, 6.65], [-6.55, 5.89, 7.48], [1.43, 4.38, 7.47], [1.15, 1.76, 8.31], [-6.27, 8.5, 8.31], [-10.27, 5.14, 9.35], [1.84, 3.9, 10.18], [-6.97, 6.36, 10.19], [-5.88, 8.9, 11.2], [0.75, 1.37, 11.2], [2.57, 2.57, 12.07], [-6.51, 5.89, 12.95], [1.38, 4.38, 12.95], [1.19, 1.81, 13.99], [-6.33, 8.46, 13.99], [-0.02, 0.01, 14.82], [1.74, 3.99, 15.64], [-6.96, 6.35, 15.67], [-5.89, 9.03, 16.85], [0.78, 1.36, 16.75], [2.52, 2.7, 17.44], [-6.63, 6.04, 18.39], [1.6, 4.69, 18.31], [1.43, 2.17, 19.53], [-6.36, 8.76, 19.67], [-2.55, 2.57, 6.65], [-1.41, 0.75, 7.48], [-3.71, 4.38, 7.47], [1.15, 6.9, 8.31], [-1.13, 3.36, 8.31], [0.0, 5.14, 9.35], [-3.3, 3.9, 10.18], [-1.84, 1.23, 10.19], [-0.75, 3.77, 11.2], [0.75, 6.5, 11.2], [-2.57, 2.57, 12.07], [-1.38, 0.76, 12.95], [-3.76, 4.38, 12.95], [1.19, 6.95, 13.99], [-1.19, 3.33, 13.99], [-0.12, 5.2, 14.86], [-3.34, 3.94, 15.65], [-1.82, 1.21, 15.77], [-0.75, 3.82, 16.95], [0.67, 6.63, 16.77], [-2.59, 2.5, 17.59], [-1.13, 1.08, 18.67], [-3.18, 4.61, 18.26], [-3.6, 2.06, 19.72], [-0.82, 3.71, 19.81], [-0.81, 3.3, 33.67], [-0.1, 0.92, 32.23], [1.54, 2.58, 30.12], [-0.83, 3.29, 28.42], [-0.15, 0.89, 26.58], [1.52, 2.67, 24.74], [-0.71, 3.32, 22.61], [0.02, 0.53, 21.02], [-3.89, 6.38, 33.67], [-3.18, 4.0, 32.23], [-1.54, 5.66, 30.12], [-3.91, 6.37, 28.42], [-3.23, 3.97, 26.58], [-1.38, 5.71, 24.53], [-3.92, 6.54, 23.01], [-2.93, 4.82, 20.89], [0.22, 7.41, 33.67], [0.93, 5.03, 32.23], [-2.57, 1.56, 30.12], [0.2, 7.4, 28.42], [0.88, 5.0, 26.58], [-2.62, 1.67, 24.46], [-4.83, 2.42, 22.17], [1.43, 4.74, 20.89], [3.3, 4.33, 33.67], [-6.26, 7.09, 32.23], [-4.62, 8.75, 30.12], [3.28, 4.32, 28.42], [-6.31, 7.05, 26.58], [-4.58, 8.78, 24.93], [3.41, 4.25, 22.96], [-6.41, 6.49, 21.02], [-8.0, 5.35, 33.67], [-2.15, 8.11, 32.23], [-5.65, 4.64, 30.12], [-8.02, 5.34, 28.42], [-2.2, 8.08, 26.58], [-5.51, 4.52, 24.63], [-8.07, 5.35, 23.12], [-2.52, 8.36, 20.88]], "relaxed_positions_A": [[-2.55, 7.7, 6.65], [-1.41, 5.89, 7.48], [-3.71, 9.51, 7.47], [-3.98, 6.9, 8.31], [-6.27, 3.36, 8.31], [-5.13, 5.14, 9.35], [-3.3, 9.04, 10.18], [-1.84, 6.36, 10.19], [-5.88, 3.77, 11.2], [-4.39, 6.5, 11.2], [-2.57, 7.7, 12.07], [-1.38, 5.89, 12.95], [-3.76, 9.51, 12.95], [-3.94, 6.95, 13.99], [-6.33, 3.33, 13.99], [-5.14, 5.14, 14.87], [-3.31, 9.12, 15.76], [-1.84, 6.38, 15.88], [-5.84, 3.87, 17.0], [-4.44, 6.58, 16.72], [-2.65, 7.84, 17.62], [-1.23, 6.53, 18.95], [-8.97, 4.49, 18.78], [-4.18, 6.87, 19.46], [-5.42, 4.13, 19.86], [-7.69, 7.7, 6.65], [-6.55, 5.89, 7.48], [1.43, 4.38, 7.47], [1.15, 1.76, 8.31], [-6.27, 8.5, 8.31], [-10.27, 5.14, 9.35], [1.84, 3.9, 10.18], [-6.97, 6.36, 10.19], [-5.88, 8.9, 11.2], [0.75, 1.37, 11.2], [2.57, 2.57, 12.07], [-6.51, 5.89, 12.95], [1.38, 4.38, 12.95], [1.19, 1.81, 13.99], [-6.33, 8.46, 13.99], [-0.02, 0.02, 14.85], [1.76, 4.0, 15.64], [-6.97, 6.34, 15.67], [-5.87, 9.04, 16.85], [0.76, 1.39, 16.77], [2.53, 2.69, 17.42], [-6.64, 6.06, 18.42], [1.63, 4.66, 18.33], [1.42, 2.18, 19.56], [-6.36, 8.74, 19.74], [-2.55, 2.57, 6.65], [-1.41, 0.75, 7.48], [-3.71, 4.38, 7.47], [1.15, 6.9, 8.31], [-1.13, 3.36, 8.31], [0.0, 5.14, 9.35], [-3.3, 3.9, 10.18], [-1.84, 1.23, 10.19], [-0.75, 3.77, 11.2], [0.75, 6.5, 11.2], [-2.57, 2.57, 12.07], [-1.38, 0.76, 12.95], [-3.76, 4.38, 12.95], [1.19, 6.95, 13.99], [-1.19, 3.33, 13.99], [-0.1, 5.2, 14.88], [-3.33, 3.94, 15.66], [-1.82, 1.23, 15.77], [-0.73, 3.85, 16.95], [0.68, 6.64, 16.81], [-2.56, 2.48, 17.62], [-1.14, 1.05, 18.7], [-3.17, 4.59, 18.27], [-3.6, 2.06, 19.81], [-0.85, 3.71, 19.83], [-0.76, 3.27, 33.65], [-0.06, 0.9, 32.21], [1.59, 2.56, 30.1], [-0.79, 3.26, 28.4], [-0.1, 0.86, 26.56], [1.53, 2.64, 24.74], [-0.71, 3.3, 22.66], [0.04, 0.51, 21.03], [-3.85, 6.35, 33.65], [-3.14, 3.98, 32.21], [-1.49, 5.64, 30.1], [-3.87, 6.34, 28.4], [-3.18, 3.95, 26.56], [-1.37, 5.65, 24.6], [-3.85, 6.49, 23.06], [-2.98, 4.8, 20.89], [0.26, 7.38, 33.65], [0.97, 5.0, 32.21], [-2.52, 1.53, 30.1], [0.24, 7.37, 28.4], [0.93, 4.97, 26.56], [-2.61, 1.64, 24.5], [-4.81, 2.41, 22.33], [1.4, 4.74, 20.91], [3.34, 4.3, 33.65], [-6.22, 7.06, 32.21], [-4.58, 8.72, 30.1], [3.32, 4.29, 28.4], [-6.26, 7.03, 26.56], [-4.56, 8.77, 24.93], [3.41, 4.26, 22.95], [-6.36, 6.45, 21.03], [-7.95, 5.33, 33.65], [-2.11, 8.09, 32.21], [-5.6, 4.61, 30.1], [-7.98, 5.32, 28.4], [-2.15, 8.05, 26.56], [-5.5, 4.55, 24.68], [-8.04, 5.35, 23.1], [-2.5, 8.33, 20.88]], "largest_force_eV_per_A": 0.02}, "notes_on_the_results": {"warnings": ["The joined cell has rearranged, moving an atom of Pd in Pd₄S by 1.2 Å, and another search could end elsewhere."]}, "run_times": ["structure search with the learned potential PET-MAD and D3 (115 atoms): 245 s on 16 vCPUs (Intel Xeon).", "r²SCAN+rVV10 relaxation of a slab in our DFT code, 7 runs (40 to 115 atoms): 39 to 341 s each on 16 vCPUs (AMD EPYC, Intel Xeon).", "r²SCAN+rVV10 single point of a slab in our DFT code, 7 runs (40 to 115 atoms): 72 to 860 s each on 16 vCPUs (AMD EPYC, Intel Xeon)."]}